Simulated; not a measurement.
{"formula": "Mo4GaGeC2", "space_group": "P-6m2", "property": "relaxed structure and formation energy", "method": {"name": "r²SCAN", "program": "dft", "known_error": "On alloys and other crystals with few anions or none in our tests, it missed measured formation enthalpies by 0.05 eV per atom and volumes by 1.5% on average. Its competing phases and elements may have used any of our builds. Put on one zero, their energies agreed within 0.13 meV per atom in nine of ten, but about one magnetic run in fifty ended in another state."}, "notes": ["A learned potential took the relaxation's first steps, and DFT finished it. No distortion of lower symmetry was looked for, except any that an order of spins or orbitals brings, so the crystal may be unstable against one.", "The hull is built from a list of measured and predicted phases of these elements, in the same method. Most of those were relaxed by a learned potential and then loosely by DFT, which in a few left the potential's cell as it was.", "In our tests the cohesive energies of 22 transition metals missed by 0.4 eV per atom on average, and a compound carries its elements' errors in proportion.", "The states at the Fermi level are averaged over about 0.1 eV.", "A label such as Mo1 counts that element's sites, in the structure's order.", "Our list of phases has no other structure of this formula, so none was compared."], "values": {"formation_energy_eV_per_atom": -0.093, "energy_above_hull_meV_per_atom": 72, "cohesive_energy_eV_per_atom": 5.65, "band_gap_eV": 0.0, "states_at_fermi_level_per_eV_per_atom": 0.51, "unenhanced_sommerfeld_coefficient_mJ_per_K2_per_mol_of_atoms": 1.2, "density_g_per_cm3": 8.6, "volume_Å3_per_atom": 13.28, "magnetic_order": "none", "dimensions_of_bonding": 3, "is_polar": false, "nearest_neighbours_Å": {"Mo–C": 2.11, "Mo–Ge": 2.68, "Mo–Ga": 2.77}, "neighbours": {"Mo1": "3 C at 2.13 Å, 3 Ge at 2.68 Å and 9 Mo (3 at 2.89 and 6 at 3.10 Å)", "Mo2": "3 C at 2.11 Å, 3 Ga at 2.77 Å and 9 Mo (3 at 2.89 and 6 at 3.10 Å)", "Ga": "6 Mo at 2.77 Å and 6 Ga at 3.10 Å [anticuboctahedron]", "Ge": "6 Mo at 2.68 Å and 6 Ge at 3.10 Å [distorted anticuboctahedron]", "C": "6 Mo (3 at 2.11 and 3 at 2.13 Å) [CMo₆ octahedron, angles 86 to 95°]"}, "lowest_mixture_of_other_formulas": [{"formula": "MoC", "space_group": "P-6m2", "share_of_atoms": 0.5, "formation_energy_eV_per_atom": -0.159, "structure_is_from": "the Materials Project"}, {"formula": "Mo6GaGe", "space_group": "Pm-3", "share_of_atoms": 0.2, "formation_energy_eV_per_atom": -0.181, "structure_is_from": "OQMD"}, {"formula": "MoGa2", "space_group": "Cmcm", "share_of_atoms": 0.15, "formation_energy_eV_per_atom": -0.184, "structure_is_from": "Alexandria"}, {"formula": "MoGe2", "space_group": "Pnma", "share_of_atoms": 0.15, "formation_energy_eV_per_atom": -0.144, "structure_is_from": "the Materials Project"}], "energy_above_that_mixture_meV_per_atom": 72}, "structure": {"cell": {"a": 3.103, "c": 12.739}, "sites": [["Mo", "2g", 0, 0, 0.3435], ["Mo", "2h", "1/3", "2/3", 0.1653], ["Ga", "1a", 0, 0, 0], ["Ge", "1d", "1/3", "2/3", 0.5], ["C", "2i", "2/3", "1/3", 0.253]], "relaxed_in": "r²SCAN", "before_relaxation": {"source": "a calculated one from the Open Quantum Materials Database", "space_group": "P-6m2", "cell": {"a": 3.107, "c": 12.916}, "sites": [["Mo", "2g", 0, 0, 0.3427], ["Mo", "2h", "1/3", "2/3", 0.1646], ["Ga", "1a", 0, 0, 0], ["Ge", "1d", "1/3", "2/3", 0.5], ["C", "2i", "2/3", "1/3", 0.2525]]}}, "notes_on_the_results": {"notes": ["Through its 3 C, each Mo shares edges with 3 Mo, and corners with 9 Mo (Mo–C–Mo 94 to 179°). That count leaves out Ga and Ge.", "The formation energy is relative to bcc Mo, α-Ga, diamond Ge and graphite.", "No lower state came from starting with parallel spins."]}, "run_times": {"relaxation_and_ground_state": ["The learned potential PET-MAD, first guess at the structure, which DFT may not use (8 atoms): 11 s on 4 vCPUs (AMD EPYC).", "r²SCAN single point, 5 runs (8 atoms): from 7 s (363 k-points, light settings) to 14 s (1,024 k-points) on 4 vCPUs (AMD EPYC), summing to 57 s.", "r²SCAN relaxation (8 atoms, 432 k-points, 6 steps): 15 s on 4 vCPUs (AMD EPYC).", "r²SCAN single point with band energies (8 atoms, 507 k-points, bands at 204 k-points): 20 s on 4 vCPUs (AMD EPYC).", "Together these used 6.9 vCPU-minutes."]}}